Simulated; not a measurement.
{"formula": "BaAgAu2Zn2", "space_group": "P-3m1", "property": "optical response and colour of a metal", "method": {"name": "r²SCAN", "program": "dft", "known_error": "In our tests on 21 metals, its reflectance near 633 nm missed the measured one by 4 percentage points in the median, but by 19 to 28 in copper, TiN and AuAl₂, and in an earlier test by 38 in VN."}, "notes": ["The spectrum is that of independent particles, without local fields or spin–orbit coupling. The free electrons' damping isn't calculated, but taken as 0.1 eV. The transitions between bands are smeared by 0.1 eV, and their lifetimes, which would smooth peaks and dips, are left out.", "A reflectance is a flat surface's at normal incidence, and the colour is that of its mirror reflection in daylight. They and ε are means over polarisations. The film is free-standing and has that mean ε, and the sunlight is AM1.5G. The sphere is far smaller than the wavelength, and a value for a range is a mean over photon energy. The dip is the lowest clear local minimum from 390 to 750 nm, and its place is only rough.", "r²SCAN puts the filled d bands of Au too high, so any transitions from them begin too low, in a true metal by some tenths of an eV.", "The lowest plasmon is taken as the first energy at which ε₁ rises through zero with an ε₂ under 2, or under 5 if that zero is sharp. The strongest peak of energy loss can lie far higher."], "values": {"unscreened_plasma_energy_of_free_electrons_eV": 4.76, "least_unscreened_plasma_energy_over_polarisations_eV": 2.46, "polarisation_of_plasmon_and_onset": "across c", "lowest_plasmon_eV": 7.37, "interband_onset_eV": null, "reflectance_percent": {"450 nm": 59, "550 nm": 65, "633 nm": 69, "650 nm": 69}, "permittivity_at_633_nm": {"ε1": -5.4, "ε2": 13}, "dip_in_reflectance": {"wavelength_nm": 410, "reflectance_percent": 43}, "interband_ε2": {"0.5 eV": 41, "0.75 eV": 44, "1 eV": 31, "1.25 eV": 30, "1.5 eV": 22, "2 eV": 13, "3 eV": 7.7, "5 eV": 4.4}, "plasmonic_quality_−ε1/ε2_at_633_nm": 0.4, "colour_CIELAB": {"L*": 85, "a*": -1, "b*": 6, "C*": 6}, "sunlight_absorbed_by_an_opaque_piece_percent": 34, "daylight_through_a_10_nm_film_percent": 28, "width_of_hyperbolic_range_eV": 0.0, "absorption_of_a_small_sphere_in_water_um2_per_um3": {"400 to 700 nm": 25, "700 to 1350 nm": 3.9}, "mean_interband_ε2_from_800_to_2500_nm": 33}, "structure": {"cell": {"a": 4.518, "c": 7.496}, "sites": [["Ba", "1a", 0, 0, 0], ["Ag", "1b", 0, 0, 0.5], ["Au", "2d", "1/3", "2/3", 0.3016], ["Zn", "2d", "1/3", "2/3", 0.6607]], "relaxed_in": "r²SCAN", "starting_structure": "a calculated one from the Alexandria database"}, "ground_state": {"method": "r²SCAN", "program": "dft", "energy_above_hull_meV_per_atom": 21, "magnetic_order": "none"}, "notes_on_the_results": {"notes": ["The free electrons' plasma energy is 4.76 eV (5.6 across c and 2.5 along c). The plasmon is given for light polarised across c, where the crystal conducts best. That polarisation's ε₁ first rises through zero at 3.07 eV, but with an ε₂ of 5.7 that is too damped to count as a plasmon. The lowest zero that is sharp, or has little loss, is the plasmon at 7.37 eV. By axis, the lowest plasmons are: 7.37 eV (a zero at 3.07 eV is too damped) across c and none under 8 eV (a zero at 0.48 eV is too damped) along c.", "For light polarised across c, the ε₂ of the transitions between bands is already over 1 at 0.3 eV, the lowest energy that is looked at, so no onset is given. A clear window, in which it stays under 1 just above the plasmon, is looked for only where the plasmon lies under 5 eV.", "At 633 nm, by axis, ε is −15 + 9.5i across c and 15 + 21i along c. Depending on the polarisation, it reflects 78% across c and 50% along c, a contrast of 29 points by the unrounded values.", "Between 0.5 and 5 eV, a small sphere of it in water absorbs with its most prominent peak at 2.86 eV, where its cross-section for each volume is 53 μm² per μm³ and ε is −3.1 + 4.4i for the polarisation that absorbs most. By 5 eV that cross-section has risen further, to 105. The sphere's plasmon needs ε₁ near −3.5 and a small ε₂.", "From 0.48 eV to 2.32 eV, ε₁ is negative for one polarisation and positive for another, and that is the widest of several such stretches. But to count as hyperbolic it has to be larger in size than ε₂ in both, and no such range is 0.05 eV wide. Within that stretch it comes nearest at 1.88 eV, where ε is −18 + 11i across c and 14 + 18i along c."]}, "run_times": {"this_property": ["r²SCAN single point with independent-particle optics (6 atoms, 576 k-points, 90 bands, k·p interpolation between the k-points): 47 s on 4 vCPUs (AMD EPYC)."]}}